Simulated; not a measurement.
{"material": "amorphous SiO₂/largely crystalline HfO₂ with an oxide layer of 50% Lu and 50% V", "family": "dipole layers between amorphous silica and largely crystalline hafnia", "design": {"dopant": "V", "codopant": "Lu", "share": 50}, "added_cations_1e14_per_cm2": {"Lu": 3.63, "V": 3.63}, "method": "Learned potentials made this structure. NEP89 quenched the two films, and PET-MAD relaxed them, and then, with every mass set to 25 u, melted the middle of the stack at 5000 K, held it at 3200 K for 4.5 ps, cooled it to 1400 K in 9 ps and then to 100 K, and relaxed it. r²SCAN at 500 eV (PAW, Γ point, dipole correction) then relaxed it for up to 12 steps, towards 0.12 eV/Å. Atoms tagged 0 stayed where the potentials put them, and those tagged 2 moved as one body. The undoped stacks' and crystalline oxides' values were calculated beforehand in the DFT code, with the same PAW files. A threshold shift is the vacuum step of a blank, which is the same stack with a layer of HfO₂, less this stack's.", "check_against_measurements": "This method missed its check: for six elements, differences between mean shifts were 0.32 V off, where 0.25 was allowed and predicting no change gives 0.44. That supports a large change's direction, and not its size. The other quantities are unchecked. No measured shift was compared for Lu. No measured shift was compared for V.", "limits": "There is no silicon channel, gate metal or fixed charge, and the layer was put at the interface by hand. The potentials have no explicit long-range electrostatics. PET-MAD's energies favour large dipoles more than r²SCAN's do, so it probably exaggerates differences between layers. The slab's free faces can set its gap. The melt's height is fixed by an assumed volume for each oxide, which the added thickness mostly repeats.", "note": "This is one small glass. Its step scatters from glass to glass by 0.6 to 1.2 V, depending on the layer, so only the mean of many is a prediction. A state's shares are as the DFT code divides it among the atoms, and another division would give other shares.", "zero_of_the_shifts": "The blank only adds HfO₂ to HfO₂, which should shift nothing, yet its vacuum step lies 0.26 ± 0.05 V from that of the stack with no layer, for an unknown cause. So the zero of these shifts is unsure by about that much, and those from the blank were mostly more negative than the measured ones. This layer's mean shift is negative from the blank and positive from the stack with no layer, so the calculation doesn't show which way it moves a threshold.", "threshold_shift_of_all_cells_V": {"mean": -0.132, "standard_error": 0.076, "cells": 128, "mean_from_the_stack_with_no_layer": 0.132}, "r2SCAN": {"vacuum_step_hafnia_less_silica_eV": -2.049, "slab_gap_eV": 1.978, "highest_filled_state_shares": {"O": 0.89, "Si": 0.0, "Hf": 0.03, "V": 0.0, "Lu": 0.08}, "lowest_empty_state_shares": {"O": 0.28, "Si": 0.0, "Hf": 0.02, "V": 0.69, "Lu": 0.01}, "threshold_shift_V": 0.71, "largest_force_left_eV_per_angstrom": 0.243, "dopants": {"Lu": {"effective_coordination_number": 4.78, "oxygen_bond_angstrom": 2.18, "share_of_its_oxygens_on_Si": 0.53, "share_of_its_oxygens_on_Hf": 0.58}, "V": {"effective_coordination_number": 3.9, "oxygen_bond_angstrom": 1.703, "share_of_its_oxygens_on_Si": 0.2, "share_of_its_oxygens_on_Hf": 0.67}}, "Si_O_Si_bridges": 38, "oxygens_on_one_Si": 20, "O_O_bonds": 0}, "structure_from_the_learned_potentials": {"cell_angstrom": [10.5, 10.5, 30.0], "elements": "O Si O O O O Si O O O Si O O O Si O O Si O Si O Si O O O Si O Si Si O Si Si O O O O Si O O O O O Si O O O O O Si Si Si Si O O O O O O O O Si O O Si Si Si O O Si O Si O Hf O O O Hf Hf Hf O O O Hf Hf O O O Hf Hf O O Hf O O O O Hf O O Hf Hf Hf O O O O O O Hf O Hf O O O O O Hf O Hf Hf O Hf O Hf O O O O O O Hf O Hf O O O O O Hf Hf O O O O O V O O O Lu O O Lu O O V O O O O V O O O Lu V Lu O", "tags": "101011110110010110111010100010111101110000100001001010100100000101101100222222211122122112121111122112221122211121212121212121212211221212111211111111111111111111111111", "positions_angstrom": [[7.573, 2.103, 13.98], [9.276, 6.598, 8.997], [1.446, 9.791, 10.512], [2.996, 5.014, 5.28], [7.574, 6.994, 15.34], [9.502, 5.221, 14.959], [1.608, 5.725, 11.791], [1.404, 7.33, 11.941], [1.563, 6.036, 7.011], [8.674, 6.287, 10.453], [0.788, 8.836, 11.68], [9.256, 2.443, 7.564], [2.486, 1.594, 9.004], [7.265, 8.26, 11.445], [8.118, 1.306, 7.454], [9.226, 2.702, 10.357], [7.143, 4.871, 13.67], [5.619, 5.34, 8.551], [3.334, 0.844, 11.378], [2.648, 0.271, 9.985], [1.583, 3.348, 18.086], [3.418, 9.474, 7.534], [5.407, 7.529, 19.752], [8.483, 7.932, 8.479], [5.528, 10.064, 11.473], [4.455, 5.193, 5.983], [5.246, 6.572, 5.621], [1.819, 4.564, 6.347], [7.072, 9.795, 11.83], [4.248, 5.209, 7.641], [4.402, 0.168, 12.424], [0.224, 3.375, 10.437], [2.102, 4.973, 13.193], [0.356, 4.877, 11.158], [0.328, 7.123, 8.943], [4.461, 3.753, 11.773], [8.64, 7.44, 11.587], [1.167, 2.433, 11.298], [0.644, 3.569, 8.852], [4.739, 2.2, 7.697], [10.146, 8.079, 6.569], [4.772, 8.794, 6.958], [3.056, 3.854, 17.515], [6.522, 4.073, 8.032], [7.016, 1.912, 6.42], [3.622, 9.763, 9.137], [6.17, 6.789, 8.079], [8.064, 0.377, 11.174], [5.922, 2.996, 6.941], [5.887, 7.631, 6.705], [7.866, 1.798, 10.367], [8.675, 8.676, 7.053], [0.836, 9.626, 13.086], [8.685, 10.321, 7.102], [0.239, 5.981, 17.809], [0.257, 4.085, 6.244], [2.465, 3.141, 6.869], [4.979, 1.448, 13.265], [2.119, 8.528, 7.387], [7.323, 1.287, 8.868], [10.026, 3.853, 7.698], [3.101, 0.407, 6.801], [5.366, 3.873, 5.681], [4.368, 5.344, 11.348], [0.922, 7.451, 7.45], [0.214, 5.75, 19.36], [9.99, 4.334, 19.752], [9.201, 5.213, 8.098], [8.255, 5.906, 14.254], [5.428, 5.469, 10.129], [3.167, 1.871, 7.549], [7.318, 8.254, 6.215], [9.75, 2.346, 23.19], [8.395, 9.35, 24.651], [3.144, 5.846, 24.661], [8.395, 5.845, 24.652], [9.763, 5.845, 23.184], [7.093, 4.093, 24.29], [9.762, 9.347, 23.182], [7.257, 5.585, 21.023], [9.638, 9.666, 20.919], [9.804, 2.716, 16.574], [1.848, 7.595, 24.291], [7.1, 7.596, 24.282], [3.339, 0.158, 16.276], [8.336, 0.61, 22.7], [5.945, 2.348, 24.719], [0.388, 2.304, 19.433], [7.334, 7.239, 20.111], [3.086, 4.088, 22.71], [9.762, 8.554, 11.266], [1.84, 0.598, 24.298], [6.88, 2.191, 20.863], [4.138, 5.776, 21.143], [5.993, 0.807, 15.711], [4.146, 0.603, 18.98], [2.05, 10.026, 14.566], [0.692, 2.346, 24.72], [5.615, 4.093, 22.906], [2.18, 9.671, 17.571], [5.449, 9.538, 18.988], [4.51, 5.846, 23.188], [0.367, 4.093, 22.907], [5.955, 5.851, 24.71], [6.813, 2.662, 11.213], [9.469, 2.172, 20.935], [3.099, 7.598, 22.706], [5.614, 0.6, 22.906], [4.498, 2.347, 23.197], [9.797, 6.961, 20.115], [3.007, 0.77, 20.597], [1.715, 2.548, 20.857], [5.956, 9.344, 24.712], [1.689, 5.811, 20.114], [5.625, 7.598, 22.894], [6.71, 0.652, 18.778], [7.093, 0.599, 24.289], [7.105, 9.282, 20.35], [4.51, 9.348, 23.19], [3.468, 7.579, 20.475], [3.136, 2.349, 24.679], [6.135, 3.328, 12.942], [8.337, 4.087, 22.702], [8.005, 3.84, 20.479], [0.703, 5.85, 24.715], [4.197, 9.469, 21.026], [3.144, 9.349, 24.662], [3.389, 8.501, 18.628], [0.366, 0.6, 22.907], [3.085, 0.61, 22.711], [4.199, 1.726, 15.325], [2.599, 4.765, 16.247], [1.842, 4.093, 24.297], [8.387, 2.348, 24.67], [0.257, 8.925, 18.395], [0.377, 7.597, 22.897], [2.421, 1.607, 14.32], [8.35, 7.598, 22.697], [8.018, 0.629, 20.369], [2.969, 4.21, 20.644], [3.868, 4.337, 18.844], [0.702, 9.343, 24.713], [4.603, 3.612, 14.455], [4.125, 2.714, 17.066], [9.4, 1.003, 18.6], [6.557, 7.157, 16.754], [8.812, 6.832, 13.047], [8.625, 0.229, 15.792], [1.53, 0.596, 19.207], [3.939, 5.591, 14.6], [7.19, 9.904, 13.485], [5.201, 6.271, 16.312], [0.382, 4.631, 16.294], [3.696, 9.68, 13.475], [0.709, 0.461, 16.447], [9.713, 1.086, 16.852], [4.667, 6.158, 12.695], [2.869, 5.556, 10.755], [1.648, 8.674, 20.679], [1.844, 8.608, 15.93], [7.319, 0.64, 14.699], [6.056, 8.746, 17.192], [4.206, 2.447, 20.93], [7.138, 3.756, 18.779], [2.675, 2.849, 12.59], [0.124, 8.61, 20.003], [5.539, 2.459, 19.015], [7.479, 6.717, 18.175]]}, "structure_after_r2SCAN": {"cell_angstrom": [10.5, 10.5, 30.0], "elements": "O Si O O O O Si O O O Si O O O Si O O Si O Si O Si O O O Si O Si Si O Si Si O O O O Si O O O O O Si O O O O O Si Si Si Si O O O O O O O O Si O O Si Si Si O O Si O Si O Hf O O O Hf Hf Hf O O O Hf Hf O O O Hf Hf O O Hf O O O O Hf O O Hf Hf Hf O O O O O O Hf O Hf O O O O O Hf O Hf Hf O Hf O Hf O O O O O O Hf O Hf O O O O O Hf Hf O O O O O V O O O Lu O O Lu O O V O O O O V O O O Lu V Lu O", "tags": "101011110110010110111010100010111101110000100001001010100100000101101100222222211122122112121111122112221122211121212121212121212211221212111211111111111111111111111111", "positions_angstrom": [[7.459, 2.136, 14.043], [9.276, 6.598, 8.997], [1.43, 9.777, 10.476], [2.996, 5.014, 5.28], [7.786, 6.787, 15.332], [9.56, 4.882, 14.831], [1.591, 5.692, 11.798], [1.415, 7.304, 11.914], [1.563, 6.036, 7.011], [8.654, 6.249, 10.434], [0.781, 8.797, 11.627], [9.256, 2.443, 7.564], [2.486, 1.594, 9.004], [7.291, 8.182, 11.558], [8.118, 1.306, 7.454], [9.22, 2.684, 10.362], [7.184, 4.828, 13.559], [5.619, 5.34, 8.551], [3.348, 0.812, 11.343], [2.632, 0.262, 9.963], [2.077, 3.278, 18.429], [3.418, 9.474, 7.534], [5.576, 7.214, 19.649], [8.483, 7.932, 8.479], [5.607, 10.047, 11.418], [4.455, 5.193, 5.983], [5.246, 6.572, 5.621], [1.819, 4.564, 6.347], [7.14, 9.752, 11.814], [4.248, 5.209, 7.641], [4.448, 0.124, 12.34], [0.211, 3.363, 10.429], [2.073, 4.94, 13.209], [0.335, 4.857, 11.162], [0.328, 7.123, 8.943], [4.437, 3.684, 11.691], [8.675, 7.363, 11.602], [1.157, 2.416, 11.283], [0.644, 3.569, 8.852], [4.739, 2.2, 7.697], [10.146, 8.079, 6.569], [4.772, 8.794, 6.958], [3.373, 3.758, 17.52], [6.522, 4.073, 8.032], [7.016, 1.912, 6.42], [3.622, 9.763, 9.137], [6.17, 6.789, 8.079], [8.133, 0.306, 11.117], [5.922, 2.996, 6.941], [5.887, 7.631, 6.705], [7.887, 1.748, 10.362], [8.675, 8.676, 7.053], [0.813, 9.581, 13.032], [8.685, 10.321, 7.102], [0.337, 5.653, 17.681], [0.257, 4.085, 6.244], [2.465, 3.141, 6.869], [4.985, 1.395, 13.211], [2.119, 8.528, 7.387], [7.323, 1.287, 8.868], [10.026, 3.853, 7.698], [3.101, 0.407, 6.801], [5.366, 3.873, 5.681], [4.351, 5.284, 11.321], [0.922, 7.451, 7.45], [0.402, 5.463, 19.243], [10.22, 4.055, 19.703], [9.201, 5.213, 8.098], [8.374, 5.732, 14.182], [5.42, 5.463, 10.126], [3.167, 1.871, 7.549], [7.318, 8.254, 6.215], [9.911, 2.015, 22.982], [8.556, 9.019, 24.443], [3.305, 5.515, 24.453], [8.555, 5.514, 24.444], [9.923, 5.514, 22.976], [7.254, 3.762, 24.082], [9.923, 9.016, 22.974], [7.34, 5.206, 20.802], [9.776, 9.314, 20.73], [10.482, 2.426, 16.947], [2.009, 7.265, 24.083], [7.26, 7.266, 24.074], [3.304, 0.061, 16.182], [8.497, 0.279, 22.492], [6.106, 2.017, 24.511], [0.58, 2.035, 19.271], [7.484, 6.962, 20.128], [3.247, 3.757, 22.502], [9.76, 8.494, 11.219], [2.001, 0.267, 24.09], [7.031, 1.904, 20.702], [4.261, 5.441, 20.978], [5.923, 0.596, 15.646], [4.331, 0.277, 18.794], [2.106, 9.846, 14.468], [0.853, 2.015, 24.512], [5.776, 3.763, 22.698], [2.351, 9.313, 17.408], [5.616, 9.218, 18.895], [4.671, 5.515, 22.98], [0.527, 3.763, 22.699], [6.115, 5.52, 24.502], [6.822, 2.564, 11.235], [9.632, 1.846, 20.728], [3.26, 7.267, 22.498], [5.775, 0.269, 22.698], [4.659, 2.017, 22.989], [9.988, 6.641, 20.038], [3.147, 0.434, 20.387], [1.853, 2.15, 20.764], [6.116, 9.014, 24.504], [1.896, 5.633, 19.928], [5.786, 7.267, 22.686], [6.912, 0.295, 18.63], [7.254, 0.268, 24.081], [7.191, 9.014, 20.354], [4.67, 9.017, 22.982], [3.615, 7.227, 20.286], [3.297, 2.018, 24.471], [6.103, 3.314, 12.894], [8.498, 3.756, 22.494], [8.192, 3.514, 20.27], [0.864, 5.519, 24.506], [4.359, 9.154, 20.834], [3.305, 9.018, 24.454], [3.566, 8.162, 18.445], [0.527, 0.27, 22.699], [3.246, 0.279, 22.503], [4.181, 1.609, 15.225], [2.75, 4.595, 16.278], [2.002, 3.762, 24.089], [8.548, 2.017, 24.462], [0.494, 8.512, 18.273], [0.538, 7.266, 22.689], [2.393, 1.488, 14.255], [8.511, 7.267, 22.489], [8.16, 0.304, 20.243], [3.139, 3.852, 20.393], [4.316, 4.237, 18.744], [0.863, 9.012, 24.505], [4.55, 3.539, 14.383], [4.29, 2.534, 16.991], [9.605, 0.537, 18.505], [6.745, 6.895, 16.728], [8.973, 6.706, 13.028], [8.614, 0.382, 15.815], [1.709, 0.335, 18.932], [3.964, 5.559, 14.613], [7.286, 9.927, 13.458], [5.411, 5.976, 16.271], [0.537, 4.392, 16.116], [3.754, 9.607, 13.368], [0.687, -0.114, 16.223], [9.925, 0.798, 16.84], [4.684, 6.045, 12.691], [2.847, 5.514, 10.762], [1.854, 8.513, 20.567], [2.179, 8.283, 15.705], [7.292, 0.634, 14.694], [6.192, 8.476, 17.054], [4.357, 2.128, 20.683], [7.499, 3.268, 18.51], [2.675, 2.795, 12.574], [0.34, 8.277, 19.893], [5.753, 2.123, 18.813], [7.678, 6.523, 18.16]]}, "run_times": ["melt and quench of 2 cells with the learned potential PET-MAD, 64 runs (168 atoms): 2,407 to 5,410 s each on 4 vCPUs (AMD EPYC, Intel Xeon).", "r²SCAN relaxation, 128 runs (168 atoms): 108 to 1,601 s each on 16 vCPUs (AMD EPYC, Intel Xeon).", "HSE06 single point, 4 runs (168 atoms): 664 to 1,218 s each on 16 vCPUs (AMD EPYC, Intel Xeon)."]}